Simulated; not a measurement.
{"formula": "Mg2Ag3Zn2", "space_group": "C2/m", "property": "Bader charges", "method": {"name": "r²SCAN, with Bader's analysis of the density", "program": "our DFT code", "known_error": "In our tests on over 100 crystals, our DFT code's and VASP's mean charges of an element differed by 0.01 e in the median, and by about 0.3 e at most, in perchlorates, where our DFT code's match a calculation with all the electrons."}, "notes": ["Sites are numbered by element in the order of the structure's list, and are given only where an element's atoms differ by 0.05 e or more.", "A Bader charge is not an oxidation state: in a salt it's usually smaller, and in an alloy it also counts how the atoms share the space.", "Our own script averages the atoms' charges, and gives any maximum of the density on a bond between two like atoms of a non-metal or metalloid to those atoms.", "Electrons between the atoms, as in an electride, count as an atom's unless the density has a maximum there."], "caution": "The crystal's structure or ground state is in some doubt; see the notes after the results.", "values": {"mean_charges_e": {"Mg": 1.56, "Ag": -0.93, "Zn": -0.17}, "charges_of_unlike_sites_e": {"Ag1": -0.88, "Ag2": -0.95}, "mean_basin_volumes_Å3": {"Mg": 6.1, "Ag": 23.7, "Zn": 16.9}}, "structure": {"cell": {"a": 9.916, "b": 3.224, "c": 7.338, "beta": 94.08}, "sites": [["Mg", "4i", 0.4195, 0, 0.2927], ["Ag", "2a", 0, 0, 0], ["Ag", "4i", 0.1443, 0, 0.4053], ["Zn", "4i", 0.2961, 0, 0.8779]], "relaxed_in": "r²SCAN", "starting_structure": "a calculated one from the Alexandria database"}, "ground_state": {"method": "r²SCAN", "program": "our DFT code", "energy_above_hull_meV_per_atom": 25, "magnetic_order": "none"}, "notes_on_the_results": {"notes": ["The remaining notes are on the crystal's structure and ground state.", "The crystal's relaxation moved far from the starting structure."]}, "run_times": {"this_property": ["Our DFT code, r²SCAN single point with Bader charges (7 atoms, 750 k-points): 30 s on 4 vCPUs (AMD EPYC)."]}}